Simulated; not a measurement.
{"formula": "Cu2MgSnSe4", "space_group": "P-42m", "property": "Seebeck coefficient against doping and temperature", "of": {"carriers": "holes"}, "method": {"name": "Boltzmann equation at a constant relaxation time, on r²SCAN's bands with spin–orbit coupling", "program": "The DFT code and BoltzTraP2 26.3.1", "known_error": "In our tests on six undoped semimetals at 300 K, it had the wrong sign in four, and missed the measured coefficients by 9 to 177 μV/K. In later tests with the DFT code on ScAs and WSi₂, whose bands overlap by over 1 eV, it had the right signs, and missed their small coefficients by up to 7 μV/K. Our only test on a doped crystal whose bands overlap by over 0.1 eV in r²SCAN was Cu₃SbSe₄, which is really a semiconductor, and there it missed measured coefficients by up to 340 μV/K."}, "notes": ["BoltzTraP2 interpolated the bands from 314 k-points that symmetry leaves distinct, and misses further points near the edges by about 1 meV.", "Each mass is that of one parabolic band with as many holes and the same conductivity or Seebeck coefficient. Those are of the holes alone, and count the undoped crystal's own among them.", "The values without an axis are for grains of all orientations side by side.", "While one sign of carrier conducts, the coefficient depends on how the relaxation time changes with energy, and not on its length. The second set of values has scattering in proportion to the density of states, which in doped crystals missed measurements by more, nearly always falling short, and sometimes had the wrong sign. Among undoped semimetals it had the measured sign in CoSi, NbP, NbAs, TaAs and ScAs, but on r²SCAN's bands not in Fe₂VAl.", "Doping only moves the Fermi level in the static crystal's bands, which is crude at 10²¹ per cm³. Phonon drag and polarons are left out, and whether the crystal can be so doped or so heated isn't calculated.", "The remaining notes are on the crystal's structure and ground state.", "r²SCAN puts Cu's and Ag's filled d levels too high, so such a compound's gap is typically 0.6 to 1.1 eV too narrow, and can close."], "caution": "Some of these results are doubtful; see the notes after them.", "values": {"net_doping_per_cm3": [1e+18, 1e+19, 1e+20, 1e+21], "seebeck_coefficient_microvolt_per_K": {"300 K": [8, 16, 67, 70], "600 K": [-1, 5, 66, 120], "900 K": [-10, -6, 40, 144]}, "seebeck_coefficient_with_scattering_by_density_of_states_microvolt_per_K": {"300 K": [-98, -104, -111, 30], "600 K": [-74, -77, -100, -23], "900 K": [-62, -64, -79, -87]}, "seebeck_coefficient_by_axis_microvolt_per_K": {"a": {"300 K": [8, 16, 66, 72], "600 K": [2, 9, 69, 124], "900 K": [-3, 2, 48, 151]}, "c": {"300 K": [7, 16, 70, 65], "600 K": [-9, -2, 60, 107], "900 K": [-27, -23, 21, 124]}}, "conductivity_over_relaxation_time_1e18_per_ohm_m_s": {"300 K": [5.1, 5.1, 6.2, 28], "600 K": [7.9, 7.8, 8.3, 27], "900 K": [12, 12, 12, 26]}, "conductivity_over_relaxation_time_by_axis_1e18_per_ohm_m_s": {"a": {"300 K": [5.4, 5.5, 6.6, 29], "600 K": [8.3, 8.3, 8.8, 29], "900 K": [12, 12, 12, 29]}, "c": {"300 K": [4.4, 4.4, 5.4, 24], "600 K": [7.0, 6.9, 7.2, 23], "900 K": [11, 10, 10, 21]}}, "undoped_seebeck_coefficient_microvolt_per_K": {"300 K": 7, "600 K": -2, "900 K": -11}, "undoped_seebeck_coefficient_with_scattering_by_density_of_states_microvolt_per_K": {"300 K": -97, "600 K": -73, "900 K": -62}, "undoped_seebeck_coefficient_by_axis_microvolt_per_K": {"a": {"300 K": 7, "600 K": 1, "900 K": -4}, "c": {"300 K": 6, "600 K": -10, "900 K": -27}}, "undoped_conductivity_over_relaxation_time_1e18_per_ohm_m_s": {"300 K": 5.1, "600 K": 7.9, "900 K": 12}, "undoped_conductivity_over_relaxation_time_by_axis_1e18_per_ohm_m_s": {"a": {"300 K": 5.4, "600 K": 8.3, "900 K": 12}, "c": {"300 K": 4.4, "600 K": 7.0, "900 K": 11}}, "undoped_carriers_of_each_sign_per_cm3": {"300 K": 3.8e+19, "600 K": 6.3e+19, "900 K": 1e+20}, "fermi_level_below_the_valence_band_top_eV": {"300 K": [0.01, 0.02, 0.05, 0.19], "600 K": [-0.04, -0.03, 0.01, 0.17], "900 K": [-0.08, -0.08, -0.04, 0.13]}, "conductivity_mass_in_electron_masses": {"300 K": [0.94, 0.95, 0.97, 1.0], "600 K": [1.0, 1.0, 1.0, 1.1], "900 K": [1.1, 1.1, 1.1, 1.2]}, "seebeck_mass_in_electron_masses": {"300 K": [1.7, 1.7, 1.9, 2.5], "600 K": [2.2, 2.2, 2.2, 2.5], "900 K": [2.4, 2.4, 2.4, 2.5]}, "highest_power_factor_over_relaxation_time_1e10_W_per_m_K2_s": {"300 K": 14, "600 K": 39, "900 K": 54}, "doping_at_that_power_factor_per_cm3": {"300 K": 1e+21, "600 K": 1e+21, "900 K": 1e+21}, "seebeck_coefficient_at_that_power_factor_microvolt_per_K": {"300 K": 70, "600 K": 120, "900 K": 144}, "overlap_of_these_bands_eV": 0.18}, "structure": {"cell": {"a": 5.795, "c": 5.714}, "sites": [["Cu", "2e", 0.5, 0, 0], ["Mg", "1b", 0.5, 0.5, 0.5], ["Sn", "1c", 0, 0, 0.5], ["Se", "4n", 0.2518, 0.2518, 0.2259]], "relaxed_in": "r²SCAN", "starting_structure": "a calculated one from the Open Quantum Materials Database"}, "ground_state": {"method": "r²SCAN", "program": "dft", "energy_above_hull_meV_per_atom": 25, "magnetic_order": "none"}, "notes_on_the_results": {"notes": ["The undoped crystal's own electrons and holes change the coefficient by 10 μV/K or more up to 10²⁰ per cm³ at 300 K, up to 10²¹ at 600 K and up to 10²¹ at 900 K, and the second set's often at heavier doping and lower temperature too. Those values, of which some even have their sign reversed, hang on the overlap, and on giving electrons and holes the same relaxation time. r²SCAN can close a real gap. HSE06 gives these bands a gap of 0.40 eV.", "The bands have an overlap of 0.18 eV, against an overlap of 0.17 eV without spin–orbit coupling. A narrow gap or an overlap can change much with the method, and these results with it.", "Within 0.3 eV of their top, the valence bands have maxima at Γ (one valley), at Γ (one valley, 0.02 eV lower) and at Γ (one valley, 0.13 eV lower).", "If the real crystal has a gap, even HSE06 may leave it too narrow or closed, since the structure was relaxed without one, which can move the bonds that set it.", "The undoped values hang on the overlap, and the coefficient above all on the assumption that electrons and holes have the same relaxation time. At 300 K the two sets disagree even in its sign, so the bands alone don't settle it.", "The highest power factor is sought among the dopings of 10¹⁷ to 10²¹ per cm³ that give the coefficient the carriers' own sign, and leave the Fermi level within 0.5 eV of the overlap. At 300, 600 and 900 K it is still rising at one of those limits. At 300 K its coefficient is under 100 μV/K in size, so the carriers' own conduction of heat would leave a poor thermoelectric."]}, "run_times": {"this_property": ["r²SCAN+SOC single point with band energies, 4 runs (8 atoms, 250 k-points): from 21 s (bands at 30 k-points) to 63 s (bands at 198 k-points) on 16 vCPUs (AMD EPYC), summing to 2.3 min.", "BoltzTraP2, band interpolation and Boltzmann transport (8 atoms, 14 bands, 314 irreducible k-points): 12 s on 4 vCPUs (Intel Xeon).", "BoltzTraP2, band interpolation and search for valleys (8 atoms, 14 bands, 314 irreducible k-points): 10 s on 4 vCPUs (Intel Xeon).", "Together these used 38 vCPU-minutes."]}}